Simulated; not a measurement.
{"formula": "Ta2NbRh9", "space_group": "P4/mmm", "property": "vacancy", "of": {"defect": "Rh vacancy", "site": ["Rh", "1c", 0.5, 0.5, 0], "charge": 0}, "method": {"name": "r²SCAN supercell, relaxed in a fixed cell", "program": "dft", "known_error": "In 25 pure metals the vacancy's energy was 0.3 eV from the measured one on average and up to 1.1 eV off; no alloy or metallic compound was checked, and of magnetic compounds only two oxides, whose O vacancies were 0.3 and 0.9 eV too high."}, "notes": ["It is in a supercell of 96 atoms that repeats every 10.9 Å.", "In the compound the chemical potential of Rh is at most its element's, and wherever it is lower, the vacancy costs less by as much.", "An element's sites are numbered in the order in which the structure lists them.", "The values leave out spin–orbit coupling."], "values": {"formation_energy_with_its_atom_put_in_its_element_eV": 2.86, "the_same_with_no_atom_moved_eV": 2.96, "element_as": "fcc Rh (space group Fm-3m)", "change_of_net_moment_muB": 0.0}, "structure": {"cell": {"a": 3.865, "c": 11.591}, "sites": [["Ta", "2g", 0, 0, 0.3334], ["Nb", "1a", 0, 0, 0], ["Rh", "1c", 0.5, 0.5, 0], ["Rh", "2e", 0, 0.5, 0.5], ["Rh", "2h", 0.5, 0.5, 0.3335], ["Rh", "4i", 0, 0.5, 0.167]], "relaxed_in": "r²SCAN", "starting_structure": "a calculated one from the Alexandria database"}, "ground_state": {"method": "r²SCAN", "program": "dft", "energy_above_hull_meV_per_atom": 2, "magnetic_order": "none"}, "notes_on_the_results": {"notes": ["Of the sites that DFT relaxed, the cheapest is Rh1.", "Relaxing moves the nearest atoms: 4 Nb by 0.07 Å inwards; 8 Rh by 0.01 Å inwards.", "A learned potential (PET-OMat) gave DFT its first guesses, and found no other low minimum by pushing the atoms around this vacancy. Also relaxed: Rh4, 0.03 eV higher (its largest move is Nb's 0.08 Å); Rh3, 0.07 eV higher (its largest move is Ta's 0.06 Å); Rh2, 0.11 eV higher (its largest move is Ta's 0.07 Å)."]}, "run_times": {"this_property": ["The learned potential PET-OMat, relaxations of a supercell with a vacancy (95 atoms, 4 defect positions): 40 s on 16 vCPUs (AMD EPYC).", "r²SCAN relaxation in a fixed cell, 5 runs (3×3×3 k-mesh): from 35 s (96 atoms, 3 steps) to 1.8 min (95 atoms, 4 steps) on 16 vCPUs (AMD EPYC), summing to 5.4 min.", "r²SCAN single point, 16 runs (95 atoms): from 41 s (3×3×3 k-mesh) to 4.0 min (108 k-points) on 16 vCPUs, summing to 32 min.", "r²SCAN single point, 2 runs (12 atoms): 10 s (216 k-points) and 27 s (864 k-points) on 4 vCPUs.", "Together these used 10 vCPU-hours.", "Its runs, timed or not, include those on the perfect crystal, but not any shared ones behind its element's energy."]}}